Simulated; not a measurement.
{"material": "amorphous Nb₀.₈Ba₀.₂O₂.₂ on monolayer WS₂", "family": "amorphous insulators on monolayer channels", "design": {"channel": "WS2", "host": "Nb", "guest": "Ba", "share": 0.2, "nitrogen": 0}, "what": "one periodic stack of amorphous Nb₀.₈Ba₀.₂O₂.₂ and monolayer WS₂, with two interfaces", "formula": "Ba7Nb28W12H8O81S24", "method": "A stack is periodic, with one perfect trigonal prismatic sheet of 12 formula units between the two faces of a film of the insulator. The film was melted and quenched alone by the learned potential PET-MAD, with every mass set to 25 u, and four hydrogens on each face, which extra anions balance (two H₂O in an oxide). Restraints kept it within 21 Å, the anions apart, and each hydrogen on an anion near its face. That potential, with D3's dispersion, laid the sheet on the film and set the stack's height. Then r²SCAN+rVV10 relaxed its atoms for up to about eight steps at Γ, and r²SCAN at one other k-point lined up the sheet and the film's middle by the potentials at their atoms. The insulator's edges are medians over 6 cells of the glass alone, which PET-MAD quenched and r²SCAN relaxed. They are from PBE0 with 1/ε∞ of exact exchange, in one snapshot of PET-MAD's zero-point and 300 K vibrations. The sheet is cut from the 2H crystal, as r²SCAN+rVV10 relaxes that. Its edges are the free sheet's in HSE06, each moved as spin–orbit coupling moves r²SCAN's. The code is our DFT code, but for the crystal, the spin–orbit shifts and the glass's ε∞, which are VASP's.", "check_against_measurements": {"summary": "This method failed its check, against 20 barriers for holes by photoemission on MoS₂ and WS₂ of one or more layers. A change of insulator was 1.31 eV off (root mean square), where 0.5 was allowed and predicting no change gives 1.28. The values were 1.0 eV off, and the worst, one each of TiO₂ and ZnO, 2.5 eV. Three changes of channel on silica were 0.95 eV off, against 0.57. Six conduction edges by internal photoemission were from 0.4 eV too low to 1.4 eV too high. These figures are from before hydrogen was tethered to the anions in the melt. The channel's gap, which the barrier for electrons subtracts, is unchecked, as are the density, the permittivity and the bonds.", "properties": {}}, "caveats": ["The barriers rest on the dipoles of the film's faces, which the potential and the assumed amount of hydrogen set, and the standard errors leave that out. The potential feels no long-range field, and nothing keeps a film unpolarised. So a stack's barriers are for the film's middle, between faces whose own can differ by 2 eV. An insulator that is grown on a sheet may meet it quite differently, and its screening of the sheet's gap isn't included.", "A stack has a gap if r²SCAN gives it over 0.3 eV at its one k-point. The others are averaged in, and the mean is unsound if they are the majority.", "By our own rule, a cell is partly crystallised if its cations' strongest Bragg peak is over half a perfect crystal's. Glassy ones have 0.15 to 0.4 of it, and some lie between.", "The hybrid's gaps of these glasses can miss those of real films by about 2 eV either way. Silica's is 9.9 eV against a measured 8.9 (Afanas'ev and Stesmans, 2000).", "The quick quench leaves defects in some films, such as molecules of water, or silicon with under four anions."], "this_stack": {"electron_barrier_ev": 0.074, "hole_barrier_ev": 3.279, "r2scan_gap_at_one_k_point_ev": 1.631}, "mean_of_all_stacks": {"electron_barrier_ev": 0.543, "hole_barrier_ev": 2.809, "percent_with_a_gap": 100.0}, "partly_crystallised": false, "strongest_bragg_peak_of_the_cations": 0.225, "closest_pair_across_without_hydrogen": {"atoms": "S–O", "angstrom": 3.05}, "hydrogens_on_no_anion": 0, "oxygens_with_two_or_more_hydrogens": 2, "quench_ps": 14.4, "structure_from_learned_potential": {"lattice_angstrom": [[10.97, 0.0, 0.0], [-5.485, 9.5, 0.0], [0.0, 0.0, 25.46]], "sites_fractional": [["W", 0.1432, 0.6445, 0.0665], ["S", 0.811, 0.3115, 0.0056], ["S", 0.8099, 0.3105, 0.1282], ["W", 0.3104, 0.9777, 0.0667], ["S", 0.9754, 0.643, 0.0058], ["S", 0.9769, 0.6445, 0.1281], ["W", 0.1438, 0.1448, 0.0669], ["S", 0.8098, 0.8102, 0.0053], ["S", 0.8103, 0.8114, 0.1279], ["W", 0.3098, 0.478, 0.0678], ["S", 0.9779, 0.1458, 0.0056], ["S", 0.9764, 0.1437, 0.1279], ["W", 0.4764, 0.8107, 0.0667], ["S", 0.1438, 0.4775, 0.0057], ["S", 0.1427, 0.4792, 0.1283], ["W", 0.4768, 0.3109, 0.067], ["S", 0.143, 0.9772, 0.0055], ["S", 0.1434, 0.9774, 0.1278], ["W", 0.6429, 0.6442, 0.0669], ["S", 0.3105, 0.3125, 0.0062], ["S", 0.3097, 0.3105, 0.1287], ["W", 0.8107, 0.9774, 0.0662], ["S", 0.4753, 0.6432, 0.0062], ["S", 0.4774, 0.6459, 0.1288], ["W", 0.6436, 0.1441, 0.0665], ["S", 0.3105, 0.8116, 0.0053], ["S", 0.3093, 0.8108, 0.1278], ["W", 0.8095, 0.4774, 0.0672], ["S", 0.4769, 0.1443, 0.0052], ["S", 0.4773, 0.1437, 0.1279], ["W", 0.9762, 0.8102, 0.0666], ["S", 0.6436, 0.478, 0.0056], ["S", 0.6431, 0.4779, 0.1283], ["W", 0.9774, 0.3113, 0.0671], ["S", 0.6439, 0.9772, 0.0052], ["S", 0.644, 0.9775, 0.1271], ["Nb", 0.9627, 0.3007, 0.7761], ["O", 0.4704, 0.0887, 0.8048], ["O", 0.1416, 0.933, 0.4922], ["Nb", 0.2615, 0.8908, 0.6236], ["Nb", 0.9093, 0.3843, 0.5603], ["O", 0.8013, 0.1828, 0.6862], ["Ba", 0.1303, 0.4304, 0.4429], ["O", 0.4768, 0.9202, 0.2301], ["O", 0.822, 0.754, 0.8403], ["Nb", 0.3969, 0.7938, 0.7133], ["O", 0.2983, 0.9167, 0.7164], ["Nb", 0.7888, 0.3561, 0.6752], ["O", 0.5909, 0.0671, 0.3842], ["O", 0.9437, 0.0153, 0.8968], ["O", 0.2194, 0.802, 0.5588], ["O", 0.9852, 0.4334, 0.6332], ["Nb", 0.6775, 0.4974, 0.7737], ["O", 0.2938, 0.5967, 0.7368], ["Nb", 0.1594, 0.4936, 0.678], ["O", 0.7973, 0.5339, 0.2391], ["O", 0.3911, 0.8136, 0.3546], ["O", 0.9948, 0.1479, 0.7985], ["O", 0.321, 0.0736, 0.6098], ["O", 0.5815, 0.9959, 0.8849], ["Nb", 0.9102, 0.965, 0.8314], ["O", 0.6866, 0.6449, 0.444], ["O", 0.563, 0.8046, 0.6856], ["Nb", 0.9802, 0.7149, 0.8243], ["O", 0.7096, 0.9021, 0.8122], ["Nb", 0.5997, 0.012, 0.8174], ["O", 0.3672, 0.2557, 0.3629], ["O", 0.3987, 0.5698, 0.8299], ["Nb", 0.4447, 0.1196, 0.7348], ["O", 0.1567, 0.3502, 0.3448], ["O", 0.5948, 0.5076, 0.8456], ["O", 0.7746, 0.1923, 0.803], ["Nb", 0.1147, 0.4452, 0.298], ["O", 0.5845, 0.2183, 0.6807], ["O", 0.7612, 0.3165, 0.5068], ["O", 0.0844, 0.8621, 0.6514], ["O", 0.2889, 0.59, 0.2648], ["O", 0.9408, 0.4301, 0.7297], ["O", 0.2291, 0.6956, 0.6629], ["O", 0.5117, 0.7815, 0.4487], ["O", 0.5973, 0.2884, 0.4246], ["Nb", 0.7105, 0.1915, 0.4482], ["Nb", 0.7646, 0.0019, 0.5487], ["O", 0.602, 0.7548, 0.9029], ["O", 0.0718, 0.8735, 0.3832], ["O", 0.7895, 0.9662, 0.6271], ["O", 0.2678, 0.1197, 0.7287], ["Nb", 0.0849, 0.9135, 0.7259], ["Ba", 0.7596, 0.7103, 0.6405], ["O", 0.0615, 0.3196, 0.2376], ["O", 0.0968, 0.1328, 0.4254], ["O", 0.6224, 0.2885, 0.3086], ["O", 0.4495, 0.9185, 0.6397], ["Nb", 0.0516, 0.7262, 0.512], ["Nb", 0.3905, 0.791, 0.2782], ["O", 0.1385, 0.7013, 0.8006], ["O", 0.0885, 0.0748, 0.3108], ["Ba", 0.8411, 0.0769, 0.3352], ["O", 0.6421, 0.8119, 0.5407], ["Nb", 0.5978, 0.6764, 0.8365], ["O", 0.9428, 0.669, 0.449], ["O", 0.9712, 0.9796, 0.7107], ["O", 0.23, 0.1693, 0.8965], ["O", 0.5181, 0.3232, 0.7625], ["O", 0.5583, 0.0039, 0.729], ["O", 0.9207, 0.3953, 0.3], ["O", 0.2494, 0.4464, 0.6329], ["O", 0.5723, 0.787, 0.2981], ["O", 0.5796, 0.5344, 0.5505], ["O", 0.9576, 0.6502, 0.3384], ["Nb", 0.8009, 0.479, 0.3016], ["O", 0.4272, 0.8131, 0.7946], ["Nb", 0.0993, 0.0725, 0.497], ["O", 0.8655, 0.2733, 0.4077], ["O", 0.2399, 0.7779, 0.4363], ["O", 0.7034, 0.5539, 0.3481], ["Ba", 0.5082, 0.26, 0.5487], ["Nb", 0.654, 0.0082, 0.6579], ["O", 0.8241, 0.8511, 0.3744], ["Nb", 0.4407, 0.8906, 0.4299], ["Nb", 0.5628, 0.6321, 0.4965], ["O", 0.9517, 0.7298, 0.7446], ["O", 0.0974, 0.4313, 0.8212], ["Nb", 0.1688, 0.7673, 0.3596], ["Ba", 0.1106, 0.164, 0.6352], ["O", 0.7426, 0.4903, 0.702], ["Nb", 0.8489, 0.7072, 0.3905], ["O", 0.8353, 0.5218, 0.8145], ["O", 0.2379, 0.2153, 0.5312], ["O", 0.3936, 0.5088, 0.4656], ["O", 0.0974, 0.3191, 0.7195], ["Ba", 0.475, 0.5604, 0.3638], ["O", 0.1428, 0.5812, 0.3587], ["Ba", 0.2837, 0.3003, 0.8045], ["O", 0.7555, 0.3828, 0.6034], ["O", 0.7522, 0.0948, 0.2425], ["O", 0.945, 0.9994, 0.5424], ["Nb", 0.2601, 0.6373, 0.8276], ["O", 0.667, 0.0801, 0.5849], ["O", 0.2177, 0.8034, 0.2881], ["O", 0.3247, 0.0102, 0.3651], ["O", 0.9484, 0.2433, 0.5522], ["O", 0.0701, 0.9338, 0.809], ["O", 0.5029, 0.0375, 0.4784], ["O", 0.6368, 0.6385, 0.7585], ["O", 0.9222, 0.7029, 0.5573], ["Nb", 0.1785, 0.0788, 0.3672], ["O", 0.762, 0.0607, 0.4785], ["Nb", 0.5058, 0.1951, 0.3646], ["O", 0.0451, 0.7353, 0.8944], ["O", 0.2569, 0.6748, 0.8936], ["O", 0.0434, 0.5363, 0.5207], ["H", 0.1248, 0.3045, 0.216], ["H", 0.808, 0.1735, 0.2197], ["H", 0.6244, 0.7869, 0.2675], ["H", 0.6538, 0.0464, 0.2306], ["H", 0.1293, 0.1104, 0.9045], ["H", 0.2743, 0.1197, 0.9106], ["H", 0.1259, 0.7249, 0.9043], ["H", 0.6014, 0.8427, 0.9085]]}, "structure_after_r2scan": {"lattice_angstrom": [[10.97, 0.0, 0.0], [-5.485, 9.5, 0.0], [0.0, 0.0, 25.46]], "sites_fractional": [["W", 0.117, 0.6189, 0.0749], ["S", 0.7842, 0.2856, 0.014], ["S", 0.7849, 0.2848, 0.1387], ["W", 0.2844, 0.9522, 0.0755], ["S", 0.949, 0.6175, 0.0138], ["S", 0.9518, 0.6191, 0.1371], ["W", 0.1174, 0.1189, 0.0753], ["S", 0.7844, 0.7847, 0.0133], ["S", 0.7838, 0.7853, 0.1368], ["W", 0.2836, 0.4524, 0.0756], ["S", 0.951, 0.1197, 0.0136], ["S", 0.9501, 0.1174, 0.1366], ["W", 0.4498, 0.7848, 0.0748], ["S", 0.1168, 0.4515, 0.0136], ["S", 0.117, 0.4532, 0.1368], ["W", 0.4505, 0.2856, 0.0752], ["S", 0.1174, 0.952, 0.0138], ["S", 0.1175, 0.952, 0.137], ["W", 0.6171, 0.6186, 0.0751], ["S", 0.284, 0.2865, 0.0139], ["S", 0.2836, 0.2855, 0.1372], ["W", 0.7842, 0.9515, 0.0746], ["S", 0.4497, 0.6176, 0.0136], ["S", 0.4508, 0.6195, 0.137], ["W", 0.6177, 0.1189, 0.0756], ["S", 0.2835, 0.7862, 0.0133], ["S", 0.2832, 0.7843, 0.137], ["W", 0.7841, 0.4516, 0.0761], ["S", 0.451, 0.1189, 0.0137], ["S", 0.4509, 0.1195, 0.137], ["W", 0.9506, 0.785, 0.0753], ["S", 0.618, 0.4519, 0.0138], ["S", 0.6162, 0.4518, 0.1368], ["W", 0.9505, 0.2854, 0.0757], ["S", 0.6172, 0.9523, 0.0134], ["S", 0.6171, 0.9499, 0.1357], ["Nb", 0.9621, 0.3047, 0.771], ["O", 0.4769, 0.1053, 0.802], ["O", 0.1491, 0.94, 0.4869], ["Nb", 0.2678, 0.9001, 0.6193], ["Nb", 0.928, 0.3956, 0.5583], ["O", 0.8069, 0.1943, 0.6826], ["Ba", 0.1535, 0.4256, 0.441], ["O", 0.4619, 0.9564, 0.2368], ["O", 0.8292, 0.7687, 0.841], ["Nb", 0.4023, 0.8081, 0.7112], ["O", 0.3024, 0.9301, 0.7128], ["Nb", 0.7911, 0.3682, 0.6712], ["O", 0.6037, 0.0688, 0.3826], ["O", 0.962, 0.0444, 0.8889], ["O", 0.2369, 0.8158, 0.5538], ["O", 0.9957, 0.4555, 0.6323], ["Nb", 0.6883, 0.5163, 0.7681], ["O", 0.2994, 0.6078, 0.733], ["Nb", 0.1749, 0.508, 0.6719], ["O", 0.7733, 0.5303, 0.2419], ["O", 0.3871, 0.8099, 0.3542], ["O", 1.0, 0.1523, 0.7867], ["O", 0.3204, 0.0831, 0.6065], ["O", 0.578, 0.0004, 0.8826], ["Nb", 0.9152, 0.978, 0.8262], ["O", 0.7347, 0.6755, 0.4484], ["O", 0.5677, 0.819, 0.6844], ["Nb", 0.983, 0.7245, 0.8251], ["O", 0.7093, 0.9085, 0.8108], ["Nb", 0.6001, 0.0181, 0.8156], ["O", 0.3772, 0.2624, 0.364], ["O", 0.4073, 0.5879, 0.8253], ["Nb", 0.4499, 0.1354, 0.7325], ["O", 0.2081, 0.3964, 0.3421], ["O", 0.5984, 0.515, 0.8408], ["O", 0.7799, 0.1937, 0.802], ["Nb", 0.1239, 0.4539, 0.2948], ["O", 0.5896, 0.2307, 0.6766], ["O", 0.7888, 0.3236, 0.5023], ["O", 0.0877, 0.8508, 0.6483], ["O", 0.2676, 0.6068, 0.2569], ["O", 0.9244, 0.4309, 0.7302], ["O", 0.2433, 0.7105, 0.6585], ["O", 0.5384, 0.7901, 0.4402], ["O", 0.6079, 0.2853, 0.4278], ["Nb", 0.7323, 0.194, 0.4445], ["Nb", 0.7758, 0.0105, 0.549], ["O", 0.603, 0.757, 0.9029], ["O", 0.0686, 0.883, 0.3789], ["O", 0.7941, 0.975, 0.6262], ["O", 0.2719, 0.1309, 0.7289], ["Nb", 0.0926, 0.9134, 0.724], ["Ba", 0.7931, 0.7282, 0.6322], ["O", 0.0602, 0.2931, 0.2482], ["O", 0.098, 0.1379, 0.4236], ["O", 0.628, 0.2812, 0.3103], ["O", 0.4583, 0.9369, 0.637], ["Nb", 0.0784, 0.7299, 0.5032], ["Nb", 0.3751, 0.8085, 0.2766], ["O", 0.1433, 0.7169, 0.7974], ["O", 0.1054, 0.0942, 0.3098], ["Ba", 0.8429, 0.0756, 0.3246], ["O", 0.6502, 0.8211, 0.5379], ["Nb", 0.605, 0.6857, 0.8362], ["O", 0.9903, 0.6755, 0.4349], ["O", 0.9863, 0.9826, 0.7024], ["O", 0.2585, 0.1566, 0.8954], ["O", 0.5272, 0.3406, 0.7569], ["O", 0.5622, 0.0188, 0.7266], ["O", 0.9306, 0.4063, 0.2941], ["O", 0.2651, 0.4624, 0.6264], ["O", 0.5586, 0.7978, 0.2869], ["O", 0.6005, 0.5442, 0.5482], ["O", 0.9551, 0.6529, 0.3334], ["Nb", 0.7994, 0.4754, 0.3015], ["O", 0.4249, 0.8261, 0.791], ["Nb", 0.0996, 0.0732, 0.4951], ["O", 0.8809, 0.2726, 0.401], ["O", 0.2581, 0.7826, 0.4406], ["O", 0.7034, 0.5385, 0.3548], ["Ba", 0.5221, 0.2617, 0.5428], ["Nb", 0.6588, 0.0201, 0.6561], ["O", 0.8031, 0.8298, 0.3584], ["Nb", 0.4584, 0.8955, 0.4272], ["Nb", 0.5887, 0.645, 0.4945], ["O", 0.9471, 0.7351, 0.7433], ["O", 0.1013, 0.4352, 0.8156], ["Nb", 0.1612, 0.7582, 0.3678], ["Ba", 0.1269, 0.178, 0.6326], ["O", 0.7454, 0.5053, 0.6943], ["Nb", 0.8548, 0.7116, 0.3852], ["O", 0.8381, 0.5347, 0.8131], ["O", 0.2417, 0.2214, 0.5256], ["O", 0.4257, 0.5202, 0.4608], ["O", 0.0958, 0.3336, 0.7112], ["Ba", 0.4984, 0.5919, 0.3569], ["O", 0.1324, 0.5778, 0.3613], ["Ba", 0.2921, 0.3075, 0.8087], ["O", 0.7667, 0.389, 0.5973], ["O", 0.744, 0.1158, 0.2388], ["O", 0.9536, 0.9986, 0.5453], ["Nb", 0.2579, 0.6412, 0.8231], ["O", 0.6746, 0.0882, 0.5818], ["O", 0.2079, 0.8154, 0.2959], ["O", 0.3344, 0.0174, 0.3741], ["O", 0.9606, 0.2487, 0.5568], ["O", 0.0739, 0.9404, 0.8056], ["O", 0.5287, 0.0357, 0.4784], ["O", 0.6489, 0.658, 0.7571], ["O", 0.9392, 0.7003, 0.545], ["Nb", 0.1868, 0.0874, 0.3671], ["O", 0.7957, 0.0756, 0.4775], ["Nb", 0.5113, 0.1992, 0.3673], ["O", 0.0478, 0.7343, 0.8939], ["O", 0.2551, 0.6752, 0.8892], ["O", 0.069, 0.5411, 0.5176], ["H", 0.1194, 0.2594, 0.2336], ["H", 0.7952, 0.1875, 0.2126], ["H", 0.6037, 0.8016, 0.2539], ["H", 0.6425, 0.0738, 0.2322], ["H", 0.1621, 0.1023, 0.9082], ["H", 0.3045, 0.1043, 0.9048], ["H", 0.129, 0.7244, 0.9041], ["H", 0.6014, 0.8418, 0.9131]]}, "definitions": "The barrier for holes is the channel's valence edge less the insulator's, and that for electrons is the insulator's conduction edge less the channel's. By our own rule, the glass's valence edge passes over one filled level for every 20 anions, which in oxides usually puts it 0.2 to 0.7 eV under the highest, and with nitrogen can put it further. Its conduction edge passes over up to as many empty levels that are spread over fewer than ten atoms.", "run_times": ["r²SCAN and HSE06 on the channel in our DFT code, 2 runs (3 to 12 atoms): 22 to 28 s each on 16 vCPUs (AMD EPYC, Intel Xeon).", "melt, quench and vibrations of the glass with PET-MAD, 6 runs (96 atoms): 2,030 to 2,293 s each on 4 vCPUs (AMD EPYC).", "r²SCAN relaxation of the glass in our DFT code, 6 runs (96 atoms): 212 to 888 s each on 16 vCPUs (AMD EPYC, Intel Xeon).", "levels of the glass in our DFT code, once with HSE06 and twice with dielectric-dependent PBE0, 6 runs (96 atoms): 299 to 425 s each on 16 vCPUs (AMD EPYC).", "melt and quench of the film with PET-MAD, 16 runs (124 atoms): 1,020 to 2,087 s each on 4 vCPUs (AMD EPYC, Intel Xeon).", "relaxation of the sheet on the film with PET-MAD and D3, 16 runs (160 atoms): 394 to 878 s each on 4 vCPUs (AMD EPYC).", "r²SCAN+rVV10 relaxation of the stack in our DFT code, 16 runs (160 atoms): 66 to 257 s each on 16 vCPUs (AMD EPYC, Intel Xeon)."]}